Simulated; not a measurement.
{"formula": "Cs2Al2Si3O10", "space_group": "Fdd2", "property": "refractive index and optical absorption", "method": {"name": "r²SCAN by independent particles, moved to HSE06's gap, without excitons, local fields, phonons or spin–orbit coupling", "program": "dft", "known_error": "In our tests on 54 crystals with direct gaps over 1.2 eV, it missed the refractive index measured below the gap by 3% on average, while Abbe numbers were about a quarter too high, and absorption near the edge was often only half the measured."}, "notes": ["The onsets share the error of HSE06's gap. In our tests on 19 crystals other than halides to which it gave over 6 eV, HSE06 missed the measured gap, mostly an edge of absorption, by 0.65 eV on average, and was usually too narrow.", "The remaining notes are on the crystal's structure and ground state.", "The gap in r²SCAN is typically 20 to 30% too narrow, by our tests."], "structure": {"cell": {"a": 17.916, "b": 19.001, "c": 6.565}, "sites": [["Cs", "16b", 0.0447, 0.1932, 0], ["Al", "16b", 0.0442, 0.0892, 0.494], ["Si", "8a", 0, 0, 0.8777], ["Si", "16b", 0.0965, 0.4608, 0.7532], ["O", "16b", 0.0455, 0.0564, 0.7432], ["O", "16b", 0.0471, 0.4132, 0.9041], ["O", "16b", 0.0595, 0.4579, 0.5229], ["O", "16b", 0.0702, 0.1781, 0.4876], ["O", "16b", 0.1027, 0.0414, 0.3305]], "relaxed_in": "r²SCAN", "starting_structure": "a calculated one from the Materials Project"}, "values": {"refractive_index_at_long_wavelengths": 1.55, "electronic_permittivity": 2.39, "refractive_index_at_589_nm": 1.56, "refractive_index_at_589_nm_by_polarisation": {"along a": 1.55, "along b": 1.56, "along c": 1.56}, "birefringence_at_long_wavelengths": 0.007, "birefringence_at_589_nm": 0.007, "abbe_number": 75, "onset_of_direct_absorption_at_1_per_μm_eV": 7.55, "onset_above_band_gap_eV": 0.96, "onset_of_direct_absorption_at_10_per_μm_eV": 8.34, "direct_absorption_at_589_nm_per_μm": 0, "efficiency_of_an_ideal_solar_cell_0.5_μm_thick_by_direct_absorption_percent": 0.0}, "ground_state": {"method": "r²SCAN", "program": "dft", "energy_above_hull_meV_per_atom": 13, "magnetic_order": "none"}, "notes_on_the_results": {"notes": ["Every transition is moved up by 1.03 eV, which makes the least direct gap 6.58 eV, as in HSE06. That is also its band gap.", "The transition across r²SCAN's least direct gap, at Γ, is forbidden or nearly so: its Kane energy 2|p|²/m is under 0.01 eV. The first transition at that point whose mean Kane energy is 1 eV or more lies 1.34 eV higher.", "Direct absorption that is under 1 per μm, but can still matter in a thick piece, begins at the least direct gap of 6.58 eV.", "Some polarisation reaches 1 per μm at 7.40 eV, and at 7.91 eV all of them do, a spread of 0.51 eV. By axis, it is first reached at 7.63 eV along a, 7.40 eV along b and 7.91 eV along c.", "Up to 14 eV, the mean ε₂, smoothed, has a peak of 2.0 at 10.5 eV."]}, "run_times": {"this_property": ["HSE06 single point with band energies (34 atoms, 12 k-points, bands at 4 k-points): 61 s on 16 vCPUs (AMD EPYC).", "r²SCAN single point with independent-particle optics, 2 runs (34 atoms, 45 k-points): 26 s (1 k-point for the optics, 76 empty bands) and 3.2 min (122 empty bands) on 16 vCPUs (AMD EPYC).", "Together these used 75 vCPU-minutes."]}}